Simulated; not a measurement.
{"fragment": "SiH3CH3", "formula": "SiCH6", "covered_by": "Si*, 24 in the cell, or 17.7 a nm²", "face": "Mo₃Si(110)", "about": "Part of a network of reactions for the thermal atomic layer deposition of Mo3Si on itself. The slab was cut from the crystal at rev-vdW-DF2's lattice (a = 4.891 Å), and is 6.7 Å thick, with its lowest 44% of atoms held and Si outermost. In rev-vdW-DF2 it had the lowest surface energy of 15 endings of 5 low-index faces that aren't polar, each in its smallest cell, at chemical potentials midway between those of the film's equilibria with its two neighbouring solids. In rev-vdW-DF2's tests of this slab with Cl, CO and an adatom, a finer k-mesh than the energies' moved an energy of adsorption by up to 0.008 eV (0.5%), a wider cell (where the site was the same) by 0.005 eV (0.3%), and more held layers by 0.05 eV (3.1%), where the percentages are of those energies' mean size.", "method": "Plane-wave PAW DFT in our DFT code. rev-vdW-DF2 made the structures and vibrations, from starts that learned potentials proposed, and r²SCAN+rVV10, optB88-vdW and RPBE are single points on those structures. optB88-vdW is close kin to rev-vdW-DF2, so their agreement shows little. RPBE has no dispersion, so it binds large fragments too weakly, to the slab and to each other. A star marks what is adsorbed. Energies are electronic, with no zero-point energy unless they say so. PET-MAD ran with D3 dispersion. The slab is Mo48Si24, with its lowest 32 atoms held, in a cell of 1.35 nm² by 27.5 Å, with a dipole correction. Its k-mesh is 2×2 shifted for structures and 3×3 shifted for energies, which are extrapolated from a Gaussian smearing of 0.2 eV. Each energy had a search for lower electronic states. rev-vdW-DF2's also tested for a magnet, and the other methods have spin only where it found one. In a bond or a structure the slab's atoms are marked (s) and the layer's (l), and z is from the slab's highest atom under the layer alone. Atoms count as bonded within 1.22 times the sum of their covalent radii plus 0.1 Å, and hollows of different stacking aren't told apart. Wavenumbers are with the slab held still, so by the reduced mass the stretch of a bond to one of its atoms is too low, by up to about half where that atom is much the lighter. The layer is held still too, so the stretch of a heavy atom's bond to one of its light atoms can be several times too low. The layer serves as the surface. Its atoms stay near their places in the lowest arrangement found in which all touch the slab, and none of the slab's moves by over about 1.8 Å. Each energy is taken against that layer alone. Whatever the equation names is added to the whole layer. Whether such a layer would form, or last at a process's temperature, isn't tested here.", "the_layer_alone_in_rev-vdW-DF2": {"copies_by_their_bonds": {"Si to 1 Si": 7, "Si to 3 Mo and 2 Si": 5, "Si to 2 Mo and 2 Si": 4, "Si to 1 Mo": 3, "Si to 2 Mo and 1 Si": 2, "Si to 3 Mo and 1 Si": 2, "Si to 3 Mo and 3 Si": 1}, "contacts_of_bonding_length_between_copies": {"Si–Si": 40}}, "known_errors": ["Against 9 binding energies of H, O and small molecules on Ru, Rh and Ir, derived from measurements, the mean absolute error was 0.33 eV (29% of the mean size) in rev-vdW-DF2, 0.49 (43%) in r²SCAN+rVV10, 0.33 (29%) in optB88-vdW and 0.29 (25%) in RPBE. In rev-vdW-DF2, all of them were too strong. RPBE's error is mostly that of NH₃ and two alkanes, which it binds too weakly or not at all. In rev-vdW-DF2, 7 differences between them of over 0.2 eV (0.61 on average) were 25% off, and 100% had the right sign. So rev-vdW-DF2 missed our pass mark (0.2 eV and 25%, with differences under 50% off and 85% right in sign). Trends between faces are barely tested. No measured case had a halogen, a precursor or a large ligand, or was on Mo or a compound.", "That check is of clean faces. Among spectators only two values were checked, water's binding among O on Ru and CO's barrier to burning among O on Rh (with 0.44 of a layer, against the measured 0.5), and the mean absolute error was 0.18 eV (20% of the mean size) in rev-vdW-DF2, 0.33 (37%) in r²SCAN+rVV10, 0.18 (21%) in optB88-vdW and 0.27 (30%) in RPBE. These are too few for a pass.", "A lower arrangement may exist. A fragment that is no step's reactant has seldom had such a start.", "Of 161 random states and tops on covered faces, a search twice as long from another seed found one lower by over 0.1 eV for 29 (18%), by 1.12 eV at most, and only a higher one for 25. It found one for 1 of the 2 that had none.", "In 14 random cases with no spin in the narrower cells, VASP's r²SCAN+rVV10 gave the saddles' heights over their two ends within 0.008 eV of this program's on average (1.0% of their mean size), and 0.04 eV at worst."], "search": "The learned potential PET-MAD relaxed 40 starts, and then 16 changes to the lowest. The starts brought the free molecule down onto the layer, so a lower form may lie behind a barrier. Another learned potential relaxed the lowest again, with more starts. DFT relaxed 5 of the proposed structures.", "reaction": "SiH3CH3(g) → SiH3CH3*", "its_energy_eV": {"covered": {"rev-vdW-DF2": -0.43, "r²SCAN+rVV10": -0.42, "optB88-vdW": -0.5, "RPBE": 0.21, "range": "0.71 eV, 182% of their mean size (0.08 eV without RPBE)", "signs": "differ, but only by RPBE's"}, "clean": {"rev-vdW-DF2": -1.43, "r²SCAN+rVV10": -1.54, "optB88-vdW": -1.3, "RPBE": -0.75}}, "rise_from_the_clean_face_eV": {"rev-vdW-DF2": 0.99, "r²SCAN+rVV10": 1.13, "optB88-vdW": 0.79, "RPBE": 0.97, "range": "0.34 eV, 35% of their mean size (0.34 eV without RPBE)", "signs": "agree"}, "in_rev-vdW-DF2": {"bonded": "no bond to the slab", "bonded_on_the_clean_face": "Si to 2 Mo and 2 Si; H to 1 Mo (×2)", "bonds_to_the_slab_Å": "none, and the nearest contact is 3.03 Å", "own_bonds_Å": {"C1–H2": 1.1, "C1–H3": 1.1, "C1–H4": 1.1, "C1–Si5": 1.88, "Si5–H6": 1.5, "Si5–H7": 1.5, "Si5–H8": 1.5}, "bader_charge_e": -0.03, "bader_charges_e": {"C1": -0.72, "H2": 0.02, "H3": 0.01, "H4": 0.02, "Si5": 2.65, "H6": -0.66, "H7": -0.67, "H8": -0.67}, "work_function_eV": {"the_layer_alone": 4.65, "with_it": 4.51}, "wavenumbers_cm-1": "34 42 58 66 99 119 227 502 509 683 845 849 892 900 918 1241 1406 1407 2096 2112 2140 2942 3015 3023", "structure_Å": "C1 0.00 0.00 5.39; H2 -0.85 0.35 5.99; H3 -0.38 -0.72 4.65; H4 0.70 -0.53 6.06; Si5 0.86 1.44 4.55; H6 1.39 2.41 5.56; H7 2.01 0.96 3.71; H8 -0.08 2.18 3.65"}, "notes": ["SiH3CH3* is bound differently on the clean face (Si to 2 Mo and 2 Si; H to 1 Mo (×2)), so the two faces' values are of unlike states."], "run_times": ["a search for a fragment's layers with the learned potential PET-MAD (104 atoms): 2,033 s on 16 vCPUs (AMD EPYC).", "anneals by molecular dynamics, and relaxations with a learned potential, and not DFT (96 atoms): 96 s on one shared H100.", "relaxations with a learned potential, and not DFT, 2 runs (96 to 104 atoms): 3 to 13 s each on one shared H100.", "rev-vdW-DF2 relaxation of a slab in our DFT code, 9 runs (96 to 104 atoms): 106 to 757 s each on 16 vCPUs (AMD EPYC, Intel Xeon).", "rev-vdW-DF2 single point on a slab in our DFT code, with a search for lower electronic states, 4 runs (96 to 104 atoms): 53 to 667 s each on 16 vCPUs (AMD EPYC).", "a search for a fragment's poses with the learned potential PET-MAD (104 atoms): 313 s on 16 vCPUs (Intel Xeon).", "r²SCAN+rVV10 single point on a slab in our DFT code, with a search for lower electronic states, 2 runs (96 to 104 atoms): 180 to 182 s each on 16 vCPUs (AMD EPYC).", "optB88-vdW single point on a slab in our DFT code, with a search for lower electronic states, 2 runs (96 to 104 atoms): 84 to 110 s each on 16 vCPUs (Intel Xeon).", "RPBE single point on a slab in our DFT code, with a search for lower electronic states, 2 runs (96 to 104 atoms): 66 to 76 s each on 16 vCPUs (AMD EPYC, Intel Xeon).", "rev-vdW-DF2 force constants of an adsorbate by finite differences in our DFT code, 2 runs (104 atoms): 675 to 792 s each on 16 vCPUs (AMD EPYC, Intel Xeon)."]}